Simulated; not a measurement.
{"formula": "La4AlSi3", "space_group": "Pmm2", "property": "magnetic ground state among collinear orders", "method": {"name": "r²SCAN", "program": "dft", "known_error": "On metals with no moment on V to Ni or in an f shell in our tests, it told rightly whether a magnet has a net moment or is an antiferromagnet in 4 of 7, gave moments to 7 of 18 that have no magnetic order, and made weak magnets' moments several times too large. Its competing phases and elements may have used any of our builds. Put on one zero, their energies agreed within 0.13 meV per atom in nine of ten, but about one magnetic run in fifty ended in another state."}, "notes": ["The moments are spins alone, and a site's is that within a sphere whose radius is about 0.4 of its atom's shortest bond.", "A label such as La1 counts that element's sites, in the structure's order.", "r²SCAN can give a metal moments that are too large, or that the real one lacks, and can choose the wrong order."], "caution": "Some of these results are doubtful; see the notes after them.", "values": {"magnetic_order": "ferrimagnetic", "kind_of_order_is_decided_in_this_method": false, "net_moment_μB_per_formula_unit": 0.12, "magnetisation_T": 0.007, "site_moments_μB": {"La1": -0.16, "La2": 0.17, "La3": 0.18, "La4": -0.15}, "spin_polarisation_at_fermi_level_percent": -16, "list_of_orders": [{"order": "the ground state's order (spins opposed in all of the La1–La3 pairs at 3.81 Å and all of the La2–La4 pairs at 3.93 Å)", "energy_meV_per_magnetic_atom": 0}, {"order": "spins opposed in all of the La1–La3 pairs at 3.81 Å and none of the La2–La4 pairs at 3.93 Å", "energy_meV_per_magnetic_atom": 0.1}, {"order": "another order (0.2 μB on only 1/4 of the La)", "energy_meV_per_magnetic_atom": 3.8}]}, "structure": {"cell": {"a": 4.084, "b": 4.577, "c": 11.503}, "sites": [["La", "1a", 0, 0, 0], ["La", "1b", 0, 0.5, 0.4922], ["La", "1c", 0.5, 0, 0.2798], ["La", "1d", 0.5, 0.5, 0.784], ["Al", "1a", 0, 0, 0.701], ["Si", "1b", 0, 0.5, 0.2043], ["Si", "1c", 0.5, 0, 0.5684], ["Si", "1d", 0.5, 0.5, 0.0756]], "relaxed_in": "r²SCAN", "starting_structure": "a calculated one from the Alexandria database"}, "ground_state": {"method": "r²SCAN", "program": "dft", "energy_above_hull_meV_per_atom": 17}, "notes_on_the_results": {"notes": ["Another order lies about as low in the rougher runs, and the net moment is small, so the kind of order isn't decided.", "By their coarse meshes of k-points, the list's energies can be several meV off.", "The polarisation is averaged over about 0.1 eV, and is negative since it favours the minority spin.", "Spins are opposed in all of the La1–La3 pairs at 3.81 Å and in none of the La2–La3 pairs at 3.92 Å.", "This is the lowest state found from 16 collinear starts. The list's distances and energies, per La, are from rougher runs with fewer k-points, on the structure relaxed from parallel spins. Some spins of a parallel start turned over by themselves, so there is no relaxed parallel state to compare with. The list leaves out further states, from +5.2 up."]}}